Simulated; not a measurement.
{"formula": "ScW", "space_group": "P4/nmm", "property": "optical response and colour of a metal", "method": {"name": "r²SCAN", "program": "dft", "known_error": "In our tests on 21 metals, its reflectance near 633 nm missed the measured one by 4 percentage points in the median, but by 19 to 28 in copper, TiN and AuAl₂, and in an earlier test by 38 in VN."}, "notes": ["The spectrum is that of independent particles, without local fields or spin–orbit coupling. The free electrons' damping isn't calculated, but taken as 0.1 eV. The transitions between bands are smeared by 0.1 eV, and their lifetimes, which would smooth peaks and dips, are left out.", "A reflectance is a flat surface's at normal incidence, and the colour is that of its mirror reflection in daylight. They and ε are means over polarisations. The film is free-standing and has that mean ε, and the sunlight is AM1.5G. The sphere is far smaller than the wavelength, and a value for a range is a mean over photon energy.", "The lowest plasmon is taken as the first energy at which ε₁ rises through zero with an ε₂ under 2, or under 5 if that zero is sharp. The strongest peak of energy loss can lie far higher. Over 8 eV ε₁ often grazes zero, so the plasmon can be many eV wide, and another zero could have counted. Its energy hasn't been tested against measurement."], "values": {"unscreened_plasma_energy_of_free_electrons_eV": 3.59, "least_unscreened_plasma_energy_over_polarisations_eV": 2.3, "polarisation_of_plasmon_and_onset": "across c", "lowest_plasmon_eV": 13.08, "interband_onset_eV": null, "reflectance_percent": {"450 nm": 51, "550 nm": 49, "633 nm": 54, "650 nm": 55}, "permittivity_at_633_nm": {"ε1": -0.28, "ε2": 20}, "interband_ε2": {"0.5 eV": 60, "0.75 eV": 37, "1 eV": 48, "1.25 eV": 41, "1.5 eV": 27, "2 eV": 19, "3 eV": 15, "5 eV": 12}, "plasmonic_quality_−ε1/ε2_at_633_nm": 0.01, "colour_CIELAB": {"L*": 76, "a*": 4, "b*": 0, "C*": 4}, "sunlight_absorbed_by_an_opaque_piece_percent": 43, "daylight_through_a_10_nm_film_percent": 25, "width_of_hyperbolic_range_eV": 0.0, "absorption_of_a_small_sphere_in_water_um2_per_um3": {"400 to 700 nm": 14, "700 to 1350 nm": 4.6}, "mean_interband_ε2_from_800_to_2500_nm": 41}, "structure": {"origin_choice": 2, "cell": {"a": 3.233, "c": 7.572}, "sites": [["Sc", "2c", 0.25, 0.25, 0.1739], ["W", "2c", 0.25, 0.25, 0.5916]], "relaxed_in": "r²SCAN", "starting_structure": "a calculated one from the Alexandria database"}, "ground_state": {"method": "r²SCAN", "program": "dft", "energy_above_hull_meV_per_atom": 141, "magnetic_order": "none"}, "notes_on_the_results": {"notes": ["The free electrons' plasma energy is 3.59 eV (4.1 across c and 2.3 along c). The plasmon is given for light polarised across c, where the crystal conducts best. That polarisation's ε₁ first rises through zero at 0.75 eV, but with an ε₂ of 37 that is too damped to count as a plasmon. The lowest zero that is sharp, or has little loss, is the plasmon at 13.08 eV.", "Up to 8 eV, the mean ε₂ of the transitions between bands has local peaks of 68 at 0.4 eV and 50 at 1.1 eV. For light polarised across c, the ε₂ of the transitions between bands is already over 1 at 0.3 eV, the lowest energy that is looked at, so no onset is given. A clear window, in which it stays under 1 just above the plasmon, is looked for only where the plasmon lies under 5 eV.", "At 633 nm, by axis, ε is 0.91 + 24i across c and −2.6 + 14i along c. Depending on the polarisation, it reflects 56% across c and 52% along c, a contrast of 4 points.", "The absorption of a small sphere of it in water has no strong, clear peak between 0.5 and 5 eV, but rises to 46 μm² per μm³ by 5 eV. The sphere's plasmon needs ε₁ near −3.5 and a small ε₂.", "From 2.34 eV to 3.02 eV, ε₁ is negative for one polarisation and positive for another, and that is the widest of several such stretches. But to count as hyperbolic it has to be larger in size than ε₂ in both, and no such range is 0.05 eV wide. Within that stretch it comes nearest at 2.76 eV, where ε is −3.9 + 17i across c and 12 + 13i along c."]}, "run_times": {"this_property": ["r²SCAN single point with independent-particle optics (4 atoms, 726 k-points, 363-point k-mesh for the optics, 70 bands, k·p interpolation between the k-points): 24 s on 4 vCPUs (AMD EPYC)."]}}